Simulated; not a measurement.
{"formula": "SrAg6Zn6", "space_group": "Immm", "property": "plasma frequency and Fermi velocity", "method": {"name": "r²SCAN", "program": "The DFT code and BoltzTraP2 26.3.1", "known_error": "In our tests on 28 metals, its plasma frequencies missed the measured ones by 13% in the median and were mostly too high, most of all in the magnets Fe and FeSn, at 1.7 and 2.6 times the measured."}, "notes": ["BoltzTraP2 interpolated the bands from 2811 irreducible k-points. The sums over the Fermi surface are at 300 K, without spin–orbit coupling. The plasma frequency is Drude's, unscreened. All electrons are taken to have one mean free path λ, which isn't calculated. Correlations that make electrons heavier are left out."], "structure": {"cell": {"a": 5.152, "b": 9.264, "c": 9.376}, "sites": [["Sr", "2a", 0, 0, 0], ["Ag", "4g", 0, 0.3512, 0], ["Ag", "4h", 0, 0.2903, 0.5], ["Ag", "4i", 0, 0, 0.3496], ["Zn", "4j", 0.5, 0, 0.2323], ["Zn", "8k", 0.25, 0.25, 0.25]], "relaxed_in": "r²SCAN", "starting_structure": "a calculated one from the Alexandria database"}, "values": {"plasma_frequency_eV": 5.95, "rms_fermi_velocity_1e5_m_per_s": 8.57, "resistivity_times_mean_free_path_1e-16_ohm_m2": 12.6, "lowest_plasma_frequency_eV": 5.8, "highest_plasma_frequency_eV": 6.05, "resistivity_times_mean_free_path_along_best_axis_1e-16_ohm_m2": 12.1, "resistivity_times_mean_free_path_along_worst_axis_1e-16_ohm_m2": 13.1}, "ground_state": {"method": "r²SCAN", "program": "dft", "energy_above_hull_meV_per_atom": 15, "magnetic_order": "none"}, "notes_on_the_results": {"notes": ["The plasma frequency is 6.05 eV along b, 6.00 along c and 5.80 along a, with a root mean square of 5.95. On their own k-mesh, these sums have 0.32 states per eV and atom at the Fermi level.", "The resistivity times λ is 12.1 × 10⁻¹⁶ Ω m² along b, 12.7 along c and 13.1 along a, with a harmonic mean of 12.6."]}, "run_times": {"this_property": ["r²SCAN single point with band energies, 12 runs (13 atoms, 256 k-points): from 13 s (bands at 59 k-points) to 39 s (bands at 937 k-points) on 16 vCPUs (AMD EPYC), summing to 6.4 min.", "BoltzTraP2, band interpolation and Boltzmann transport, 5 runs (13 atoms): from 7 s (8 bands, 176 irreducible k-points) to 50 s (8 bands, 2,811 irreducible k-points) on 4 vCPUs (AMD EPYC), summing to 91 s.", "Together these used 1.8 vCPU-hours."]}}